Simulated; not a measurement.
{"formula": "Li4Sc3NpSe8", "space_group": "R-3m", "property": "band gap", "method": {"name": "HSE06, without phonons or spin–orbit coupling", "program": "dft", "known_error": "We have no test on such magnets, and in our tests on four magnetic dioxides of actinides HSE06 missed the measured gap by 0.3 eV on average."}, "notes": ["Spin–orbit coupling, which is left out, splits a partly filled f shell, and may change this gap markedly.", "The remaining notes are on the crystal's structure and ground state.", "A partly filled 5f shell has several states in r²SCAN, and a calculation can end in one that is up to 0.1 eV per atom above the lowest, with another gap and another ranking of the magnetic orders.", "The ground state's moments on neptunium are the spins alone, without the orbital moments that spin–orbit coupling brings. The real moments on neptunium, and their order, may be quite different, or they may vanish.", "r²SCAN puts the filled 5f levels of neptunium too high and the empty ones too low, so the real gap may be much wider than r²SCAN's.", "r²SCAN can choose the wrong magnetic order, or give one to a crystal that really has none."], "caution": "Some of these results are doubtful; see the notes after them.", "values": {"band_gap_eV": 1.44, "gap_type": null, "least_direct_gap_eV": null, "band_gap_with_spin_orbit_eV": null}, "structure": {"cell": {"a": 7.895, "c": 19.258}, "sites": [["Li", "3a", 0, 0, 0], ["Li", "9e", 0.5, 0, 0], ["Sc", "9d", 0.5, 0, 0.5], ["Np", "3b", 0, 0, 0.5], ["Se", "6c", 0, 0, 0.2463], ["Se", "18h", 0.1584, 0.8416, 0.0845]], "relaxed_in": "r²SCAN", "starting_structure": "a calculated one from the Alexandria database"}, "ground_state": {"method": "r²SCAN", "program": "dft", "energy_above_hull_meV_per_atom": 22, "band_gap_eV": 0.58, "band_gap_with_spin_orbit_eV": 0.45, "magnetic_order": "antiferromagnetic"}, "notes_on_the_results": {"notes": ["Whether the gap is direct is left open, since the calculated cell, of 32 atoms, is nearly 8 copies of a smaller one, whose bands it folds together.", "HSE06's state is the lower of two that were found with the d or f orbitals filled differently, by 5 meV per atom.", "HSE06 with spin–orbit coupling isn't set up here for magnets. The change that the coupling makes in r²SCAN would leave a gap of 1.30 eV, but what it does to this partly filled shell there needn't hold in HSE06.", "The remaining notes are on the crystal's structure and ground state.", "The ground state's band edges weren't searched for again with spin–orbit coupling, so its gap with that may be too wide.", "A run with spin–orbit coupling can settle in several states, so it was started both afresh and from the saved density of a run without the coupling. The start from the density gives the values with the coupling, since it ended 141 meV per Np atom below the fresh start, which had a gap of 0.12 eV. These starts can't rule out a still lower state. Each run that read the density was on the DFT code, and its time includes a repeat of the run that saved it."]}, "run_times": {"this_property": ["HSE06 single point with band energies, 2 runs (32 atoms, 12 k-points, bands at 7 k-points, spin-polarised): 19 to 28 min each on 32 vCPUs (Intel Xeon).", "PBEsol+U single point, 2 runs (32 atoms, 4 k-points, spin-polarised): 21 to 65 s each on 4 vCPUs (Intel Xeon).", "PBEsol+U search for the lowest filling of the orbitals (32 atoms, 4 k-points, spin-polarised, light settings): 4.7 min on 4 vCPUs (Intel Xeon).", "Together these used 26 vCPU-hours."]}}